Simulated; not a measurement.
{"formula": "HfZrP2S2", "space_group": "Imm2", "property": "band gap", "method": {"name": "HSE06, without phonons or spin–orbit coupling, but for the values that name the coupling", "program": "dft", "known_error": "In our tests HSE06 closed several narrow gaps, of up to 0.3 eV, and an optical one of 0.75 eV. A zero can also be false where the real crystal has a lower symmetry."}, "notes": ["The calculation keeps the crystal's symmetry, so it could miss a gap that needs orbitals or charges to order, or atoms to pair."], "values": {"band_gap_eV": 0.0, "band_gap_with_spin_orbit_eV": 0.0}, "structure": {"cell": {"a": 3.561, "b": 4.896, "c": 12.327}, "sites": [["Hf", "2a", 0, 0, 0], ["Zr", "2a", 0, 0, 0.2673], ["P", "4d", 0, 0.2277, 0.6329], ["S", "2b", 0, 0.5, 0.3487], ["S", "2b", 0, 0.5, 0.9221]], "relaxed_in": "r²SCAN", "starting_structure": "a calculated one from the Open Quantum Materials Database"}, "ground_state": {"method": "r²SCAN", "program": "dft", "energy_above_hull_meV_per_atom": 0, "band_gap_eV": 0.0, "band_gap_with_spin_orbit_eV": 0.0, "magnetic_order": "none"}, "notes_on_the_results": {"notes": ["The valence and conduction bands overlap, by at least 0.24 eV.", "When HSE06 is made self-consistent with spin–orbit coupling, any gap is still under 0.05 eV."]}, "run_times": {"this_property": ["HSE06 single point with band energies (6 atoms, 243 k-points, bands at 12 k-points): 29 s on 16 vCPUs (AMD EPYC).", "HSE06+SOC single point with band energies (6 atoms, 243 k-points, bands at 1 k-point): 2.3 min on 16 vCPUs (AMD EPYC).", "Together these used 45 vCPU-minutes."]}}